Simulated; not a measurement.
{"formula": "LuYO2(O2)", "space_group": "Cm", "property": "spin–orbit splittings at the band edges", "method": {"name": "r²SCAN with spin–orbit coupling", "program": "dft", "known_error": "In our tests on 11 semiconductors with no atom heavier than tellurium, r²SCAN's split-off energies were typically 5% under the measured ones (in Carrier and Wei, arXiv:cond-mat/0403409), while its gaps are usually too narrow, and its spin splittings have had only one test against measurement (Sakano et al., arXiv:1205.3005)."}, "notes": ["The bands, and so the gap, were made self-consistent with spin–orbit coupling, with no atom moved.", "r²SCAN puts lutetium's filled 4f level too high, so it may form the valence top here or mix into it, where a real crystal's doesn't.", "Coordinates of k are in the reciprocal axes of the conventional cell.", "The remaining notes are on the crystal's structure and ground state.", "The gap in r²SCAN is typically 20 to 30% too narrow, by our tests."], "structure": {"cell": {"a": 6.77, "b": 3.65, "c": 6.103, "beta": 96.04}, "sites": [["Lu", "2a", 0, 0, 0], ["Y", "2a", 0.3635, 0, 0.457], ["O", "2a", 0.0346, 0, 0.3693], ["O", "2a", 0.327, 0, 0.0773], ["O", "2a", 0.5872, 0, 0.7842], ["O", "2a", 0.7745, 0, 0.6817]], "relaxed_in": "r²SCAN", "starting_structure": "a calculated one from the Alexandria database"}, "values": {"r²SCAN_gap_without_the_coupling_eV": 4.37, "r²SCAN_gap_with_the_coupling_eV": 4.32, "valence_top_at": "near k = (0.92, 0, 0.17)", "conduction_bottom_at": "near k = (0.83, 0.01, 0.03)", "valence_spin_splitting_meV": 28, "valence_spin_splitting_coefficient_α_eV_Å": 0.11, "conduction_spin_splitting_meV": 6}, "ground_state": {"method": "r²SCAN", "program": "dft", "energy_above_hull_meV_per_atom": 17, "magnetic_order": "none"}, "notes_on_the_results": {"notes": ["Without the coupling, neither edge is a threefold level that lies clear of the other bands, so no split-off energy is given.", "Spins at the valence edge: the band's two branches lie 28 meV apart. The edge lies 0.182 Å⁻¹ from the zone-boundary point k = (1, 0, 0), where time reversal makes them meet, and 16 meV higher than the band there. Near that point they part by 2αk, with a linear coefficient α of 0.11 eV Å roughly along [3 0 −2] and next to nothing across it. The spins mix Rashba's pattern with Dresselhaus's. Their component along any one axis makes up at most 88% of their squared length, with each direction of k weighted by its splitting squared. By the same measure, Rashba's pattern makes up 31%.", "Spins at the conduction edge: the band's two branches lie 6.5 meV apart. The edge lies 0.159 Å⁻¹ from the zone-boundary point k = (1, 0, 0), where time reversal makes them meet, and 9.2 meV lower than the band there. That is more than the splitting, so the edge has been moved by something else, and no linear coefficient describes it."]}, "run_times": {"this_property": ["r²SCAN+SOC single point with band energies (6 atoms, 128 k-points, with a search for the band edges over many further k-points): 13 s on 16 vCPUs (AMD EPYC)."]}}